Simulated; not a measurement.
{"formula": "Sr3HgPtO6", "space_group": "R-3c", "property": "relaxed structure and formation energy", "method": {"name": "r²SCAN", "program": "dft", "known_error": "On oxides and halides in our tests, it missed measured formation enthalpies by 0.07 eV per atom and volumes by 1% on average. Its competing phases and elements may have used any of our builds. Put on one zero, their energies agreed within 0.13 meV per atom in nine of ten, but about one magnetic run in fifty ended in another state."}, "notes": ["A learned potential took the relaxation's first steps, and DFT finished it. No distortion of lower symmetry was looked for, except any that an order of spins or orbitals brings, so the crystal may be unstable against one.", "The values with spin–orbit coupling rest on a further run, with no atom moved. All the others leave it out.", "The hull is built from a list of measured and predicted phases of these elements, in the same method. Most of those were relaxed by a learned potential and then loosely by DFT, which in a few left the potential's cell as it was.", "In our tests the cohesive energies of 22 transition metals missed by 0.4 eV per atom on average, and a compound carries its elements' errors in proportion.", "Our list of phases has no other structure of this formula, so none was compared.", "In our tests on compounds of Rh, Ir, Pd, Pt or Au with oxygen or a halogen, the gap in r²SCAN was typically 30 to 50% narrower than HSE06's, which may itself be too wide."], "values": {"formation_energy_eV_per_atom": -2.03, "energy_above_hull_meV_per_atom": 0, "cohesive_energy_eV_per_atom": 4.63, "band_gap_eV": 1.48, "gap_is_direct": false, "least_direct_gap_eV": 1.67, "density_g_per_cm3": 7.87, "volume_Å3_per_atom": 14.48, "magnetic_order": "none", "formation_energy_with_spin_orbit_eV_per_atom": -2.036, "band_gap_with_spin_orbit_eV": 1.41, "least_direct_gap_with_spin_orbit_eV": 1.48, "dimensions_of_bonding": 3, "is_polar": false, "nearest_neighbours_Å": {"Pt–O": 2.04, "Hg–O": 2.42, "Sr–O": 2.58}, "neighbours": {"Sr": "8 O at 2.58 to 2.72 Å", "Hg": "6 O at 2.42 Å [distorted HgO₆ trigonal prism]", "Pt": "6 O at 2.04 Å [PtO₆ octahedron]", "O": "1 Pt at 2.04 Å, 1 Hg at 2.42 Å and 4 Sr at 2.58 to 2.72 Å"}, "shortest_distances_of_other_pairs_Å": {"Hg–Pt": 3.01, "Sr–Pt": 3.22, "Sr–Hg": 3.47, "Sr–Sr": 3.66}, "lowest_mixture_of_other_formulas": [{"formula": "SrHgO2", "space_group": "R-3m", "share_of_atoms": 0.364, "formation_energy_eV_per_atom": -1.85, "structure_is_from": "the Materials Project"}, {"formula": "Sr4PtO6", "space_group": "R-3c", "share_of_atoms": 0.333, "formation_energy_eV_per_atom": -2.488, "structure_is_from": "the Materials Project"}, {"formula": "SrPtO3", "space_group": "Cmcm", "share_of_atoms": 0.303, "formation_energy_eV_per_atom": -1.721, "structure_is_by_analogy": true}], "energy_above_that_mixture_meV_per_atom": -6}, "structure": {"cell": {"a": 9.581, "c": 12.023}, "sites": [["Sr", "18e", 0.3621, 0, 0.25], ["Hg", "6a", 0, 0, 0.25], ["Pt", "6b", 0, 0, 0], ["O", "36f", 0.0217, 0.1799, 0.3984]], "relaxed_in": "r²SCAN", "before_relaxation": {"source": "a guess, made by putting other elements into another crystal's structure, and relaxing or resizing it with learned potentials", "space_group": "R-3c", "cell": {"a": 9.604, "c": 12.007}, "sites": [["Sr", "18e", 0.3622, 0, 0.25], ["Hg", "6a", 0, 0, 0.25], ["Pt", "6b", 0, 0, 0], ["O", "36f", 0.0218, 0.1799, 0.3984]]}}, "notes_on_the_results": {"notes": ["Through its 8 O, Sr shares faces with 4 Sr and 2 Pt, edges with 4 Sr and 3 Hg, and corners with 4 Sr, 2 Hg and 2 Pt. Through its 6 O, Hg shares faces with 2 Pt, edges with 9 Sr, and corners with 6 Sr. Through its 6 O, Pt shares faces with 6 Sr and 2 Hg, and corners with 6 Sr.", "The formation energy is relative to fcc Sr (ferromagnetic in r²SCAN, unlike the real metal; the moments lower that metal by about 8 meV per Sr atom), solid Hg, fcc Pt and O₂ molecules.", "The relaxed crystal is itself among the listed phases, one built by analogy with a form of Sr₃CdPtO₆.", "No moments survive from a start with parallel spins.", "The band gap is indirect, from the zone-boundary point k = (0, 0.5, 1) to Γ. The least direct gap lies at Γ. Here k is in the reciprocal axes of the conventional cell."]}, "run_times": {"relaxation_and_ground_state": ["The learned potential PET-MAD, first guess at the structure, which DFT may not use (22 atoms): 10 s on 4 vCPUs (Intel Xeon).", "r²SCAN single point, 3 runs (22 atoms): from 8 s (3×3×3 k-mesh) to 20 s (128 k-points) on 4 vCPUs (Intel Xeon), summing to 46 s.", "r²SCAN relaxation (22 atoms, 32 k-points, 5 steps): 21 s on 4 vCPUs (AMD EPYC).", "r²SCAN single point with band energies (22 atoms, 32 k-points, bands at 42 k-points): 11 s on 16 vCPUs (Intel Xeon).", "r²SCAN single point with band energies (22 atoms, 32 k-points, bands at 20 k-points): 31 s on 4 vCPUs (Intel Xeon).", "r²SCAN+SOC single point with band energies (22 atoms, 3×3×3 k-mesh, bands at 8 k-points): 11 s on 16 vCPUs (Intel Xeon).", "Together these used 13 vCPU-minutes."]}}